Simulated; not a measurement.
{"formula": "Mg(H2SO4)2(HSO4)2", "space_group": "P2_1/c", "property": "band gap", "method": {"name": "HSE06, without phonons or spin–orbit coupling, but for the values that name the coupling", "program": "dft"}, "structure": {"cell": {"a": 5.053, "b": 15.201, "c": 7.694, "beta": 104.6}, "sites": [["Mg", "2a", 0, 0, 0], ["H", "4e", 0.1728, 0.2316, 0.7984], ["H", "4e", 0.2797, 0.5246, 0.0901], ["H", "4e", 0.4403, 0.7384, 0.8597], ["S", "4e", 0.1345, 0.6664, 0.2486], ["S", "4e", 0.4195, 0.085, 0.7594], ["O", "4e", 0.0218, 0.1075, 0.1696], ["O", "4e", 0.0531, 0.2354, 0.3649], ["O", "4e", 0.2893, 0.6286, 0.1339], ["O", "4e", 0.2881, 0.0578, 0.8976], ["O", "4e", 0.2741, 0.0411, 0.5787], ["O", "4e", 0.2922, 0.5623, 0.6989], ["O", "4e", 0.3228, 0.7168, 0.4044], ["O", "4e", 0.3744, 0.1794, 0.7185]], "relaxed_in": "r²SCAN+rVV10", "starting_structure": "a calculated one from the Materials Project"}, "values": {"band_gap_eV": 8.3, "gap_type": "direct", "valence_top_at": "Γ", "conduction_bottom_at": "Γ", "least_direct_gap_eV": 8.3, "band_gap_with_spin_orbit_eV": 8.3}, "ground_state": {"method": "r²SCAN+rVV10", "program": "dft", "energy_above_hull_meV_per_atom": 0, "band_gap_eV": 6.96, "magnetic_order": "none"}, "notes_on_the_results": {"notes": ["Spin–orbit coupling doesn't change the gap in r²SCAN on this structure, and so is taken not to change HSE06's."], "on_the_method": {"known_error": "In our tests on 19 crystals other than halides to which it gave over 6 eV, HSE06 missed the measured gap, mostly an edge of absorption, by 0.65 eV on average, and was usually too narrow."}}, "run_times": {"this_property": ["HSE06 single point with band energies (54 atoms, 10 k-points, bands at 7 k-points): 41 s on 16 vCPUs (AMD EPYC).", "r²SCAN single point, 2 runs (54 atoms): 8 s (20 k-points) and 23 s (72 k-points) on 16 vCPUs (AMD EPYC).", "r²SCAN single point with band energies, 2 runs (54 atoms, 20 k-points): 14 s (bands at 15 k-points) and 26 s (bands at 55 k-points) on 16 vCPUs (AMD EPYC).", "r²SCAN+SOC single point with band energies (54 atoms, 20 k-points, with a search for the band edges over many further k-points): 29 s on 16 vCPUs (AMD EPYC).", "Together these used 38 vCPU-minutes.", "Of these, the runs added for a study of the band edges with spin–orbit coupling (methods run: r²SCAN, r²SCAN+SOC) used 27 vCPU-minutes.", "A calculation may also rest on runs that weren't added for it."]}}